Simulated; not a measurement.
{"formula": "Sc11Rh4", "space_group": "Fm-3m", "property": "relaxed structure and formation energy", "method": {"name": "r²SCAN", "program": "dft", "known_error": "On alloys and other crystals with few anions or none in our tests, it missed measured formation enthalpies by 0.05 eV per atom and volumes by 1.5% on average. Its competing phases and elements may have used any of our builds. Put on one zero, their energies agreed within 0.13 meV per atom in nine of ten, but about one magnetic run in fifty ended in another state."}, "notes": ["A learned potential took the relaxation's first steps, and DFT finished it. No distortion of lower symmetry was looked for, except any that an order of spins or orbitals brings, so the crystal may be unstable against one.", "The hull is built from a list of measured and predicted phases of these elements, in the same method. Most of those were relaxed by a learned potential and then loosely by DFT, which in a few left the potential's cell as it was.", "In our tests the cohesive energies of 22 transition metals missed by 0.4 eV per atom on average, and a compound carries its elements' errors in proportion.", "The states at the Fermi level are averaged over about 0.1 eV.", "A label such as Sc1 counts that element's sites, in the structure's order.", "The formation energy is relative to hcp Sc (ferromagnetic in r²SCAN, unlike the real metal; the moments lower that metal by about 40 meV per Sc atom) and fcc Rh.", "Our list of phases has no other structure of this formula, so none was compared."], "caution": "Some of these results are doubtful; see the notes after them.", "values": {"formation_energy_eV_per_atom": -0.601, "energy_above_hull_meV_per_atom": 0, "cohesive_energy_eV_per_atom": 5.01, "band_gap_eV": 0.0, "states_at_fermi_level_per_eV_per_atom": 0.84, "unenhanced_sommerfeld_coefficient_mJ_per_K2_per_mol_of_atoms": 1.98, "density_g_per_cm3": 5.03, "volume_Å3_per_atom": 19.96, "magnetic_order": "ferromagnetic", "kind_of_order_is_decided_in_this_method": false, "net_moment_μB_per_formula_unit": 0.43, "dimensions_of_bonding": 3, "is_polar": false, "nearest_neighbours_Å": {"Sc–Rh": 2.63}, "neighbours": {"Sc1": "5 Rh (1 at 2.63 and 4 at 3.42 Å) and 8 Sc (4 at 3.03 and 4 at 3.33 Å)", "Sc2": "3 Rh at 2.74 Å and 9 Sc (3 at 3.03, 3 at 3.12 and 3 at 3.50 Å)", "Sc3": "4 Rh (1 at 2.70 and 3 at 2.97 Å) and 9 Sc (6 at 3.12 and 3 at 3.33 Å)", "Rh1": "6 Sc at 2.63 Å [octahedron]", "Rh2": "8 Sc at 2.70 Å [cube]", "Rh3": "12 Sc (4 at 2.74, 4 at 2.97 and 4 at 3.42 Å) [distorted icosahedron]"}, "lowest_mixture_of_other_formulas": [{"formula": "Sc57Rh13", "space_group": "Pm-3", "share_of_atoms": 0.742, "formation_energy_eV_per_atom": -0.427, "structure_is_from": "the Materials Project"}, {"formula": "ScRh", "space_group": "Pm-3m", "share_of_atoms": 0.258, "formation_energy_eV_per_atom": -1.075, "structure_is_from": "the Materials Project"}], "energy_above_that_mixture_meV_per_atom": -7}, "structure": {"cell": {"a": 13.38}, "sites": [["Sc", "24e", 0.1967, 0, 0], ["Sc", "32f", 0.1574, 0.1574, 0.1574], ["Sc", "32f", 0.3833, 0.3833, 0.3833], ["Rh", "4a", 0, 0, 0], ["Rh", "4b", 0.5, 0.5, 0.5], ["Rh", "24d", 0, 0.25, 0.25]], "relaxed_in": "r²SCAN", "before_relaxation": {"source": "a calculated one from the Alexandria database", "space_group": "Fm-3m", "cell": {"a": 13.405}, "sites": [["Sc", "24e", 0.1976, 0, 0], ["Sc", "32f", 0.1576, 0.1576, 0.1576], ["Sc", "32f", 0.3831, 0.3831, 0.3831], ["Rh", "4a", 0, 0, 0], ["Rh", "4b", 0.5, 0.5, 0.5], ["Rh", "24d", 0, 0.25, 0.25]]}}, "notes_on_the_results": {"notes": ["The relaxed crystal is itself among the listed phases, one built by analogy with a form of Sc₁₁Ir₄.", "The magnetic order is undecided, since the lowest states are too close to rank with confidence. DFT often gives a metal weak moments that the real one lacks, so this one's may not be real."]}, "run_times": {"relaxation_and_ground_state": ["The learned potential PET-MAD, first guess at the structure, which DFT may not use (30 atoms): 9 s on 4 vCPUs (AMD EPYC).", "r²SCAN single point, 2 runs (30 atoms): 21 s (4×4×4 k-mesh, light settings) and 29 s (16 k-points, spin-polarised) on 4 vCPUs (Intel Xeon).", "r²SCAN single point, 9 runs: from 17 s (30 atoms, 4×4×4 k-mesh, spin-polarised, light settings) to 2.6 min (60 atoms, 32 k-points, spin-polarised, light settings) on 16 vCPUs (Intel Xeon), summing to 9.6 min.", "r²SCAN relaxation (30 atoms, 4×4×4 k-mesh, spin-polarised, 4 steps): 30 s on 16 vCPUs (Intel Xeon).", "r²SCAN single point with band energies (30 atoms, 6×6×6 k-mesh, bands at 32 k-points, spin-polarised): 1.8 min on 16 vCPUs (Intel Xeon).", "Together these used 3.2 vCPU-hours."]}}